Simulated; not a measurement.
{"formula": "KTlCoI4", "space_group": "P2_1/m", "property": "orbital make-up of the electronic states", "method": {"name": "r²SCAN+U+rVV10 (U = 2.3 eV on Co), with Löwdin's projections of the states", "program": "our DFT code", "known_error": "In our tests on eleven compounds of Cr to Ni, VASP's U, which acts on other orbitals than our DFT code's, gave the d states 1 to 9 points more of the valence edge, in one made the lowest empty state another band's, and moved the d states' centre up by up to 0.4 eV and the anion's p down by up to 0.6 in the five where those were compared, while another choice of orbitals often changes a share by 10 to 60% of itself."}, "notes": ["Our DFT code projects the states on free atoms' orbitals, made orthogonal by Löwdin's method, and our own script averages over energy, so counts and shares are approximate.", "A shell's centre is the mean energy of the middle 80% of its filled states, over all its element's atoms, and its marks are the means around their 10% and 90% points. Its count includes its share of the bonds, so a formally empty shell has one too.", "Energies are from the valence-band top, and states are counted down to −12 eV, or −17 for K 3p, Tl 6s, Tl 6p and I 5p. A shell may have gaps between its marks, so its centre is a mean and needn't be a level. Weight in a distant band can pull a mark far out, and the centre too.", "The U lowers the filled states of the shell that it acts on and raises the empty ones, so these figures depend on its size.", "The shares of the highest filled and the lowest empty state are means over any states that are degenerate with them. Those within 0.3 eV can differ, since a flatter band nearby can outweigh that state.", "The rest of the states lies in shells that aren't named, such as most elements' outer s, or in no orbital, as between the atoms. Most metals' empty p shells aren't projected on, so their neighbours' counts and shares take in part of that weight.", "These states are calculated without spin–orbit coupling, which would split I 5p and Tl 6p.", "The remaining notes are on the crystal's structure and ground state.", "In our tests on five chlorides and bromides, the gap in r²SCAN with a U was up to 1.5 eV too narrow.", "With spin–orbit coupling a gap in r²SCAN+U+rVV10 is usually too narrow, so it needn't be nearer the real one than the gap without.", "r²SCAN+U+rVV10 can choose the wrong magnetic order, or give one to a crystal that really has none."], "caution": "The crystal's structure or ground state is in some doubt; see the notes after the results.", "structure": {"cell": {"a": 7.788, "b": 7.909, "c": 9.347, "beta": 107.82}, "sites": [["K", "2e", 0.2319, 0.25, 0.0572], ["Tl", "2e", 0.2541, 0.25, 0.5654], ["Co", "2e", 0.7803, 0.25, 0.2008], ["I", "2e", 0.5896, 0.25, 0.386], ["I", "2e", 0.5981, 0.25, 0.9154], ["I", "4f", -0.0041, 0.4956, 0.7396]], "relaxed_in": "r²SCAN+U+rVV10 (U = 2.3 eV on Co)", "starting_structure": "a calculated one from the Alexandria database"}, "values": {"filled_shells": {"K 3p": {"electrons_per_atom": 6.0, "centre_eV": -12.79, "lower_mark_eV": -12.8, "upper_mark_eV": -12.7}, "Tl 6s": {"electrons_per_atom": 2.0, "centre_eV": -3.83, "lower_mark_eV": -4.8, "upper_mark_eV": -0.6}, "Tl 6p": {"electrons_per_atom": 0.9, "centre_eV": null, "lower_mark_eV": null, "upper_mark_eV": -0.8}, "Co 3d": {"electrons_per_atom": 7.4, "centre_eV": -3.52, "lower_mark_eV": -4.9, "upper_mark_eV": -1.0}, "I 5p": {"electrons_per_atom": 5.5, "centre_eV": -1.22, "lower_mark_eV": -3.0, "upper_mark_eV": -0.3}}, "shares_within_0.3_eV_of_the_valence_band_top_percent": {"I 5p": 86, "Co 3d": 7, "Tl 6s": 4, "Tl 6p": 1, "the rest": 1}, "shares_within_0.3_eV_of_the_conduction_band_bottom_percent": {"Co 3d": 81, "I 5p": 12, "Tl 6p": 2, "the rest": 5}, "shares_of_the_highest_filled_state_percent": {"I 5p": 92, "Co 3d": 6, "Tl 6p": 1, "the rest": 1}, "shares_of_the_lowest_empty_state_percent": {"Co 3d": 81, "I 5p": 8, "Tl 6p": 6, "the rest": 5}}, "ground_state": {"method": "r²SCAN+U+rVV10", "program": "our DFT code", "energy_above_hull_meV_per_atom": 4, "magnetic_order": "antiferromagnetic"}, "notes_on_the_results": {"notes": ["Part of Tl 6p lies far down, among the s bands, which pull its lower mark down to −11.6 eV, and can pull its centre too, which comes out at −3.41 eV, so neither is given as a value.", "The highest energy at which K 3p holds most of the states is −12.74 eV, and the next band begins 0.70 eV above that.", "The remaining notes are on the crystal's structure and ground state.", "The electrons with a U may settle in several states, and this is the lowest that a search found in this cell.", "The ground state's band edges weren't searched for again with spin–orbit coupling, so its gap with that may be too wide."]}, "run_times": {"this_property": ["Our DFT code, r²SCAN+U+rVV10 single point with density of states (28 atoms, 3×3×3 k-mesh, 175-point k-mesh for the density of states, spin-polarised): 10 min on 16 vCPUs (Intel Xeon)."]}}